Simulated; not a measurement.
{"formula": "Ag3NbO4", "space_group": "Pmn2_1", "property": "band gap", "method": {"name": "HSE06, without phonons or spin–orbit coupling, but for the values that name the coupling", "program": "dft", "known_error": "In our tests on 25 oxides of early transition metals to which it gave 2 to 4 eV, HSE06 missed the measured gap, mostly an edge of absorption, by 0.4 eV on average, and was usually too wide."}, "caution": "The crystal's structure or ground state is in some doubt; see the notes after the results.", "values": {"band_gap_eV": 2.5, "gap_type": "direct", "valence_top_at": "Γ", "conduction_bottom_at": "Γ", "least_direct_gap_eV": 2.5, "band_gap_with_spin_orbit_eV": 2.49}, "structure": {"cell": {"a": 7.294, "b": 6.641, "c": 5.384}, "sites": [["Ag", "2a", 0, 0.1925, 0], ["Ag", "4b", 0.1957, 0.1795, 0.4944], ["Nb", "2a", 0, 0.7019, 0.4383], ["O", "2a", 0, 0.4389, 0.5427], ["O", "2a", 0, 0.7101, 0.1], ["O", "4b", 0.2131, 0.8355, 0.5501]], "relaxed_in": "r²SCAN", "starting_structure": "a calculated one from the Alexandria database"}, "ground_state": {"method": "r²SCAN", "program": "dft", "energy_above_hull_meV_per_atom": 90, "band_gap_eV": 1.47, "magnetic_order": "none"}, "notes_on_the_results": {"notes": ["The gap with spin–orbit coupling is HSE06's, less the 0.01 eV that the coupling takes from the gap in r²SCAN on this structure.", "The remaining notes are on the crystal's structure and ground state.", "Another structure of this formula, one built by analogy with a form of Ag₃VO₄, in space group C2/c, lies 35 meV per atom below the crystal."]}, "run_times": {"this_property": ["HSE06 single point with band energies (16 atoms, 64 k-points, bands at 1 k-point): 56 s on 16 vCPUs (Intel Xeon).", "r²SCAN+SOC single point with band energies (16 atoms, 48 k-points, with a search for the band edges over many further k-points): 81 s on 16 vCPUs (AMD EPYC).", "Together these used 37 vCPU-minutes.", "Of these, the runs added for a study of the band edges with spin–orbit coupling (methods run: r²SCAN+SOC) used 22 vCPU-minutes.", "A calculation may also rest on runs that weren't added for it."]}}